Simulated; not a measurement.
{"formula": "SrZrO3", "space_group": "I4/mcm", "property": "point defect", "of": {"defect": "interstitial Sr"}, "method": {"name": "r²SCAN supercell at one k-point, searched from several starting structures in PBEsol, corrected for its size, and set against HSE06's band edges", "program": "VASP 6.6.1, with our DFT code for the band edges and the permittivity, and pydefect 0.10.1 for the correction", "known_error": "This sort of defect wasn't checked systematically, but donors' levels deeper than 0.1 eV were 0.4 eV from measured ones on average, and anion vacancies' 0.6 eV; formation energies were 0.5 eV off for Schottky and Frenkel pairs, nearly all in halides, and a like calculation of neutral oxygen vacancies was 0.8 eV off."}, "notes": ["Charges from +2 to 0 were calculated, in a supercell of 60 atoms whose images lie 10.0 Å apart. There, at one mean-value k-point, away from Γ, VASP relaxed seven defect structures with PBEsol, and then, with r²SCAN, the best at each charge that the defect held. A relaxation stops, often at its first step in the second functional, once it is predicted to gain under 4 meV more in the first or 8 meV in the second, and that gain is counted. One that runs out of steps may have up to 50 meV left. The size correction (after Kumagai and Oba) uses a static permittivity of 30 to 52 by axis.", "Only its likeliest places were calculated, so a lower one may have been missed. Only the nearest neighbours are listed, so longer bonds may be left out.", "The remaining notes are on the crystal's structure and ground state.", "A real form can lie above another if it is made at high pressure or temperature. DFT can also misrank two forms, as r²SCAN puts rutile above anatase, and hcp Co above bcc.", "The gap in r²SCAN is typically 20 to 30% too narrow, by our tests."], "caution": "Some of these results are doubtful; see the notes after them.", "values": {"stable_charges": null, "transition_levels": null, "formation_energy_with_fermi_level_at_valence_band_top_eV": null, "formation_energy_with_fermi_level_in_mid_gap_eV": null}, "structure": {"cell": {"a": 5.771, "c": 8.358}, "sites": [["Sr", "4b", 0, 0.5, 0.25], ["Zr", "4c", 0, 0, 0], ["O", "4a", 0, 0, 0.25], ["O", "8h", 0.192, 0.692, 0]], "relaxed_in": "r²SCAN", "starting_structure": "a calculated one from the Materials Project"}, "ground_state": {"method": "r²SCAN", "program": "our DFT code", "energy_above_hull_meV_per_atom": 10, "magnetic_order": "none"}, "notes_on_the_results": {"notes": ["The perfect crystal gains by a distortion that a defect or a carrier set off in another calculation, so it is probably unstable at 0 K, and these numbers are for the undistorted form.", "The band edges are HSE06's, by our DFT code, 5.2 eV apart. Aligned by the mean electrostatic potential, HSE06's valence-band top lies 0.71 eV below r²SCAN's, and its conduction-band bottom 0.29 eV above r²SCAN's, whose gap is 4.22 eV with the supercell's settings. Unless it is said below, a deep level stays put while those edges move, so its depth changes by that edge's shift.", "The defect's levels aren't settled, since at a charge of +1 and 0 the whole cell rearranged. Started from the same rearrangement, the perfect supercell gains nothing that matters in PBEsol, so the rearrangement is the defect's own, and reaches too far for this cell.", "The study goes on without counting those runs of the defect, so none of the numbers below is settled. That leaves no calculated state at a charge of 0, though one there may be stable. It may lie far lower, so any formation energy below may be far too high, and any charge beyond those that were calculated is a guess. As the Fermi level rises through the gap, the defect's charge goes from +2 to +1, then 0. (+2/+1) lies 4.91 eV above the valence-band top and 0.31 eV below the conduction-band bottom: its electron traps itself on and around one Zr (one with 6 O neighbours), though it is at the point of spreading. That comes from the closed shell's own orbital, counted from the band edge, which avoids the self-interaction that spreads such a carrier. This level moves with that edge, so HSE06's shift is no part of its depth. In our tests an electron that spreads this far over its neighbours came out up to 1 eV deeper than in HSE06, where that charge often wasn't stable. (+1/0) isn't settled: at a charge of 0, a state that holds its electron may be missing. It isn't known whether the defect can turn negative.", "At a charge of +2, it has 6 O at 2.27 to 2.75 Å and 1 Sr at 2.58 Å, and one Sr atom has moved 1.3 Å away from it. At a charge of +1 the defect has the trapped electron. 29% of its orbital is on one Zr, with 15% on one Sr and 34% in all on three more Zr, up to 5.7 Å away. The first Zr's 6 bonds to O, of 2.02 to 2.22 Å, change by between −0.01 and +0.08 Å.", "Formation energy, not settled: 1.99 eV with the Fermi level in mid-gap (−3.23 eV at the valence-band top and 6.90 eV or less at the conduction-band bottom), under the conditions of growth that favour the defect most, with a chemical potential, counted from the element at 0 K, of −0.09 eV for Sr, in equilibrium with solid Sr₄Zr₃O₁₀ from the Materials Project and solid Zr₃O from the Materials Project. Under the conditions that favour it least, it costs 5.45 eV more. Where the energy is below zero, the defect would form until it had moved the Fermi level.", "At a charge of +1 the defect can capture a hole from the valence-band top, which frees 4.91 eV. Its luminescence isn't settled, since its levels aren't, so these numbers are only for information. The atoms then move, by 2.8 amu^½ Å in mass-weighted distance, and give 0.94 eV to phonons, so the emission peaks at 3.97 eV. Of that relaxation, 0.43 eV is the correction for the cell's size, mostly for the ions' polarisation beyond it. The motion and its forces are only those within the cell. By the forces that set off that motion, the phonons' mean energy is 67 meV, and so the Huang–Rhys factor is 14. That makes the band 0.59 eV wide at half its height in the cold, and 0.64 eV at 300 K. The two states' parabolas cross 4.2 eV up, which is the classical barrier to capture without light. Any error in HSE06's gap passes into these energies.", "These further numbers aren't settled. States at a charge of +1 and 0 aren't counted, since the whole cell rearranged. If they are counted, then by r²SCAN's own states, at +2, +1 and 0, without the trapped one, (+2/+1) lies 0.10 eV below the conduction-band bottom, (+1/0) lies 0.17 eV inside the conduction band and the uncounted state at a charge of 0 misses being stable by 0.17 eV. A carrier in a wide orbital is counted from its band edge there, and moves with it from r²SCAN to HSE06. The energy of so spread an electron depends on the cell. At its one k-point, the perfect crystal's lowest empty level lies 0.35 eV above the conduction-band bottom.", "The remaining notes are on the crystal's structure and ground state.", "The crystal lies 10 meV per atom above another structure of this formula, a measured one (COD 1528398) in space group Pnma."]}, "run_times": {"this_property": ["Our DFT code, r²SCAN single point (10 atoms, 75 k-points): 4 s on 4 vCPUs (AMD EPYC).", "Our DFT code, HSE06 single point with band energies (10 atoms, 75 k-points, bands at 3 k-points): 31 s on 16 vCPUs (AMD EPYC).", "Our DFT code, r²SCAN single point with band energies (10 atoms, 5×5×5 k-mesh, bands at 4 k-points): 5 s on 4 vCPUs (AMD EPYC).", "Our DFT code, r²SCAN DFPT Γ-point phonons, permittivity and Born charges with their ground state (10 atoms, 75 k-points, further k-points of its own for the field's response): 15 s on 16 vCPUs (AMD EPYC).", "pydefect, finite-size charge corrections, 14 runs: 2 to 3 s each on 4 vCPUs (AMD EPYC), summing to 33 s.", "Its runs, timed or not, include those on the perfect crystal, and any on an element, but not those behind its hull of competing phases."]}}